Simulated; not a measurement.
{"material": "amorphous AlN", "defect": "Y in place of Al", "method": "These results are calculated by density functional theory, in the hybrid HSE06 unless a key names another functional. The film is modelled by 6 periodic cells, with no surface, which were chosen from 12 for a low energy and a wide gap. First the learned potential PET-MAD-S 1.6 quenched them from the melt at about 100 K/ps, with springs to keep hot anions from pairing. r²SCAN then aged each by keeping whichever of over 100 local disturbances lowered it, and r²SCAN+rVV10 relaxed it to zero stress. Plain r²SCAN then relaxed its atoms once more. Each site is a random Al atom of a cell. The film only relaxes about the defect, and isn't melted or annealed with it, so an impurity that was there during growth may be bonded otherwise. Our plane-wave PAW DFT code relaxed each charge at fixed volume and spin, first in r²SCAN (500 eV) from distorted starts and from the neighbouring charges' structures, and then in HSE06 (450 eV) from the best of those, at the k-point (¼, ¼, ¼), with Γ too for the band edges. Spin–orbit coupling and zero-point motion are left out. Charged cells have Kumagai and Oba's correction, and vertical levels that of Gake et al., both in our own code, with the film's dielectric constants from perturbation theory in r²SCAN, at Γ in one to three of its cells.", "known_error": "In our tests, mostly on vacancies, H and main-group guests in oxides and nitrides, a site's thermodynamic level in HSE06 moved by 0.05 eV in VASP at the same structures (root mean square), by 0.2 in a cell four times as large, and by 0.2 with 60% more starts, which moved a mean of six sites by 0.1. Most hardly moved, and a few by 1 eV or more. Those starts moved HSE06's vertical levels by 0.4 eV, and formation energies in both HSE06 and r²SCAN by 0.2, apart from two sites in Si₃N₄. Where we compared them, HSE06's gaps of such cells lay from about 1.5 eV under measured ones (SiO₂ and AlN) to about 1 over (Nb₂O₅), so whether a level near an edge is in a real film's gap isn't settled.", "check_against_measurements": "We found no measured level of an identified defect in an amorphous nitride. In HSE06, eleven vertical levels in amorphous oxides were 0.9 eV from measured absorption, photoemission and detrapping energies (root mean square), which misses our bar of 0.6, though an absorption also has the attraction that these leave out. The error in a change was 1.2 eV, against 2.1 for predicting none. HSE06's thermodynamic levels in two silicate glasses failed against redox potentials in melts: under 80% of pairs were in order, and changes were worse than predicting none. A melt compensates each charge and these cells don't, and the errors follow the defect's charge, by about 1 eV for each unit.", "definitions": "A level is the Fermi level at which two relaxed charges are equal in energy, whatever barrier lies between them. A vertical level keeps the atoms of its first charge, and has no attraction between electron and hole. Each method's edges are its own highest filled and lowest empty levels of the same cell with nothing added. They can be tail states, and they and the film's own traps can lie on the miscoordinated atoms that a fast quench leaves. U is the level at which a charge gains an electron less that at which it loses one. It is given only at sites where every carrier is on or beside the defect, and the spin on the Y changes in both steps with no bond between anions made or broken, so its mean needn't be the difference of the mean levels. A carrier counts as spread if under about half of it lies in a sphere of 15 atoms' volume. So small a cell can't hold a shallow, hydrogen-like state. A state with no unpaired electron is spin-restricted. Each method has its own state of each charge, which is the lowest that it found, except that one with a spread carrier has to be 0.7 eV lower to count, and one with a carrier trapped elsewhere 0.5 eV. Charges that weren't tried can be lower, as the film itself can trap further carriers. A bond is any contact within 0.45 Å of the covalent radii's sum that no third atom bridges at over 80°. Formation energies have the Fermi level at the method's own valence edge, and exchange atoms with hcp Y and fcc Al. They leave out what the glass itself gained, where undoing the defect shows a gain. If the Y held all the change, its formal valence would be the charge plus 3. An atom's spin or share is that in its Voronoi cell.", "charges_tried": ["+1", "0", "−1"], "site": "6 of 6", "place_angstrom": [2.78, 9.32, 10.89], "bonds_of_the_Al_that_was_there_in_r2scan": "N at 1.84, N at 1.85, N at 1.87, N at 1.90 Å", "the_host_cells_atoms_by_number_of_bonds_in_r2scan": {"Al": {"4": 51, "5": 3}, "N": {"3": 1, "4": 49, "5": 4}}, "structure_before_relaxing_made_from_the_r2scan_host": {"lattice_angstrom": [[10.345, -0.01, -0.03], [-0.01, 10.449, 0.136], [-0.03, 0.136, 10.866]], "positions_angstrom": {"Al1": [2.64, 5.75, 8.43], "Al2": [3.62, 6.28, 2.15], "Al3": [2.04, 7.48, 6.22], "Al4": [5.3, 8.12, 1.53], "Al5": [7.94, 7.96, 10.66], "Al6": [5.84, 3.14, 5.08], "Al7": [6.92, 2.48, 2.46], "Al8": [7.65, 4.36, 9.12], "Al9": [6.53, 1.86, 7.75], "Al10": [9.34, 6.82, 5.36], "Al11": [10.36, 9.59, 3.05], "Al12": [4.44, 0.67, 1.73], "Al13": [5.62, 0.11, 3.79], "Al14": [2.45, 4.37, 10.92], "Al15": [2.85, 9.92, 7.93], "Al16": [1.67, 7.42, 3.79], "Al17": [7.8, 7.5, 7.73], "Al18": [8.33, 1.03, 4.96], "Al19": [0.64, 2.03, 5.98], "Al20": [1.8, 2.66, 8.92], "Al21": [5.23, 5.73, 10.55], "Al22": [6.14, 2.59, 10.86], "Al23": [9.36, 6.73, 2.47], "Al24": [0.4, 8.05, 8.86], "Al25": [0.54, 1.56, 3.34], "Al26": [3.15, 2.39, 3.88], "Al27": [5.68, 9.65, 6.61], "Al28": [4.69, 4.04, 8.49], "Al29": [10.06, 10.11, 10.99], "Al30": [8.53, 9.84, 7.49], "Al31": [0.27, 9.4, 5.95], "Al32": [9.11, 4.09, 4.35], "Al33": [3.48, 5.15, 5.01], "Al34": [10.17, 5.59, 10.41], "Al35": [7.68, 0.61, 10.3], "Al36": [5.56, 6.44, 7.21], "Al37": [9.65, 2.34, 0.02], "Al38": [3.6, 1.76, 6.74], "Al39": [4.8, 7.65, 4.52], "Al40": [7.97, 4.5, 6.61], "Al41": [4.19, 0.7, 9.64], "Al42": [6.62, 5.7, 3.8], "Al43": [1.18, 4.6, 2.5], "Al44": [5.08, 8.02, 9.23], "Al45": [2.92, 10.09, 4.82], "Al46": [0.63, 4.9, 7.14], "Al47": [1.4, 7.38, 0.96], "Al48": [4.95, 3.97, 2.18], "Al49": [7.71, 8.61, 4.57], "Al50": [1.81, 1.55, 1.06], "Al51": [8.36, 4.76, 1.29], "Al52": [7.67, 10.29, 2.05], "Al53": [9.46, 1.95, 8.0], "N54": [5.98, 4.13, 9.87], "N55": [0.46, 7.91, 2.46], "N56": [3.27, 7.87, 1.24], "N57": [9.7, 2.33, 4.52], "N58": [6.03, 7.5, 10.78], "N59": [3.22, 0.49, 0.4], "N60": [3.07, 8.22, 4.76], "N61": [5.84, 9.87, 2.08], "N62": [0.7, 6.13, 8.79], "N63": [7.28, 4.28, 4.94], "N64": [0.55, 7.65, 5.19], "N65": [1.05, 10.38, 4.45], "N66": [7.84, 1.72, 0.98], "N67": [8.13, 6.94, 3.87], "N68": [2.37, 2.3, 5.52], "N69": [3.87, 0.68, 3.49], "N70": [0.99, 8.83, 10.5], "N71": [4.44, 6.21, 8.76], "N72": [2.98, 4.07, 9.14], "N73": [9.6, 5.1, 5.93], "N74": [1.31, 5.5, 0.75], "N75": [8.6, 8.37, 6.25], "N76": [0.31, 0.53, 1.61], "N77": [4.03, 4.94, 0.94], "N78": [1.45, 8.81, 7.45], "N79": [6.04, 1.22, 9.56], "N80": [8.82, 8.44, 8.93], "N81": [5.07, 6.1, 5.5], "N82": [7.96, 3.04, 7.82], "N83": [8.89, 6.48, 0.65], "N84": [5.23, 2.29, 1.53], "N85": [1.81, 2.74, 2.59], "N86": [3.94, 10.38, 6.47], "N87": [1.17, 2.86, 10.68], "N88": [6.04, 8.19, 7.69], "N89": [8.58, 10.01, 3.69], "N90": [6.69, 1.64, 4.13], "N91": [2.9, 1.29, 8.42], "N92": [3.86, 9.33, 9.39], "N93": [2.34, 5.64, 6.58], "N94": [5.27, 6.83, 2.89], "N95": [7.3, 5.74, 7.82], "N96": [5.13, 2.9, 6.97], "N97": [8.31, 9.46, 0.56], "N98": [9.69, 4.82, 2.73], "N99": [4.41, 3.75, 4.01], "N100": [9.81, 0.56, 6.61], "N101": [7.1, 0.41, 6.77], "N102": [9.38, 1.06, 9.64], "N103": [6.82, 4.38, 2.23], "N104": [5.96, 9.05, 4.88], "N105": [8.92, 4.17, 10.49], "N106": [0.53, 3.06, 7.61], "N107": [2.39, 5.72, 3.46], "Y108": [2.78, 9.32, 10.89]}}, "gap_in_hse06_ev": 3.47, "gap_in_r2scan_ev": 2.75, "levels": [{"charges": "+1/0", "above_valence_edge_in_hse06_ev": 0.58, "below_conduction_edge_in_hse06_ev": 2.89, "above_valence_edge_in_r2scan_ev": 0.14, "notes_on_hse06": ["Here the spin changes on the atoms beside the Y, and hardly on the Y itself."]}, {"charges": "0/−1", "above_valence_edge_in_hse06_ev": 3.36, "below_conduction_edge_in_hse06_ev": 0.11, "above_valence_edge_in_r2scan_ev": 2.75, "notes_on_hse06": ["Here a carrier lies mainly on the film's atoms beyond the defect's first neighbours at charge −1, in a trap that the film has anyway or that the defect made."]}], "vertical_levels": [{"from_charge": "+1", "to_charge": "0", "above_valence_edge_in_hse06_ev": 1.6, "below_conduction_edge_in_hse06_ev": 1.87}, {"from_charge": "0", "to_charge": "+1", "above_valence_edge_in_hse06_ev": -0.22, "below_conduction_edge_in_hse06_ev": 3.69, "notes_on_hse06": ["Here it lies within the valence band."]}], "states_in_hse06": [{"charge": "+1", "unpaired_electrons": 1, "carriers": "on or beside the defect", "lowest_of_the_charges_tried_at_fermi_levels": "below 0.58 eV", "formation_energy_in_r2scan_ev": 1.46, "correction_included_in_hse06_ev": 0.33, "bonds_of_the_added_Y": "N at 2.10, N at 2.18, N at 2.25, N at 2.35, N at 2.65, N at 3.00 Å", "atoms_with_most_spin": [{"atom": "N56", "spin": 0.6, "from_the_added_atom_angstrom": 2.1, "bonds": "Al at 1.80, Al at 1.89, Y at 2.10 Å"}, {"atom": "N94", "spin": 0.26, "from_the_added_atom_angstrom": 4.5, "bonds": "Al at 1.89, Al at 1.90, Al at 1.92, Al at 2.03 Å"}], "other_minima": [{"uncorrected_energy_over_this_in_hse06_ev": 0.08, "unpaired_electrons": 1}, {"uncorrected_energy_over_this_in_hse06_ev": 0.69, "unpaired_electrons": 1}], "unpaired_electrons_tried_in_either_method": [1], "starts": {"HSE06": 4, "r²SCAN": 14}, "largest_force_ev_per_angstrom": 0.02, "relaxed_positions_of_atoms_that_moved_over_0.15_angstrom": {"Al4": [5.49, 8.16, 1.55], "Al11": [10.4, 9.68, 2.89], "Al14": [2.61, 4.39, 10.97], "Al19": [0.6, 2.03, 6.13], "Al23": [9.31, 6.77, 2.7], "Al24": [0.28, 7.85, 8.74], "Al25": [0.92, 1.68, 3.79], "Al26": [3.29, 2.42, 3.8], "Al29": [9.88, 9.99, 10.75], "Al34": [10.56, 4.79, 10.16], "Al35": [7.53, 0.56, 10.25], "Al37": [9.49, 2.22, 0.03], "Al47": [0.38, 7.06, 0.71], "Al48": [5.09, 4.06, 2.22], "Al50": [1.71, 1.67, 1.03], "N56": [3.61, 8.0, 1.73], "N59": [3.27, 0.87, 0.39], "N62": [0.72, 5.93, 8.72], "N67": [8.08, 6.94, 4.02], "N68": [2.25, 2.17, 5.35], "N70": [0.64, 8.54, 10.38], "N76": [0.44, 0.32, 1.24], "N83": [8.88, 6.61, 0.85], "N84": [5.33, 2.37, 1.62], "N87": [0.99, 2.98, 10.61], "N102": [9.22, 1.01, 9.55], "Y108": [2.39, 9.38, 11.38]}}, {"charge": "0", "unpaired_electrons": 0, "lowest_of_the_charges_tried_at_fermi_levels": "above 0.58 eV and below 3.36 eV", "formation_energy_in_r2scan_ev": 1.6, "bonds_of_the_added_Y": "N at 2.04, N at 2.18, N at 2.27, N at 2.33, N at 2.75 Å", "other_minima": [{"uncorrected_energy_over_this_in_hse06_ev": 0.08, "unpaired_electrons": 0}], "unpaired_electrons_tried_in_either_method": [0], "starts": {"HSE06": 2, "r²SCAN": 13}, "largest_force_ev_per_angstrom": 0.041, "relaxed_positions_of_atoms_that_moved_over_0.15_angstrom": {"Al11": [10.39, 9.69, 2.87], "Al14": [2.62, 4.39, 10.97], "Al16": [1.75, 7.48, 3.62], "Al19": [0.6, 2.03, 6.13], "Al23": [9.33, 6.77, 2.68], "Al24": [0.27, 7.84, 8.72], "Al25": [0.92, 1.69, 3.78], "Al26": [3.29, 2.42, 3.79], "Al29": [9.87, 9.97, 10.74], "Al34": [10.55, 4.76, 10.16], "Al35": [7.52, 0.56, 10.25], "Al37": [9.51, 2.16, 0.06], "Al47": [0.4, 7.05, 0.7], "Al48": [5.1, 4.08, 2.23], "Al50": [1.72, 1.67, 1.01], "N56": [3.5, 7.99, 1.63], "N59": [3.28, 0.9, 0.37], "N62": [0.71, 5.92, 8.72], "N68": [2.24, 2.18, 5.34], "N70": [0.61, 8.53, 10.36], "N76": [0.39, 0.37, 1.22], "N83": [8.88, 6.59, 0.83], "N84": [5.32, 2.37, 1.63], "N87": [0.99, 2.97, 10.59], "N91": [2.78, 1.23, 8.33], "N94": [5.39, 6.74, 2.94], "N97": [8.18, 9.44, 0.49], "N102": [9.21, 1.0, 9.53], "Y108": [2.4, 9.38, 11.29]}}, {"charge": "−1", "unpaired_electrons": 1, "carriers": "some trapped elsewhere in the film", "lowest_of_the_charges_tried_at_fermi_levels": "above 3.36 eV", "formation_energy_in_r2scan_ev": 4.34, "correction_included_in_hse06_ev": 0.02, "bonds_of_the_added_Y": "N at 2.05, N at 2.19, N at 2.28, N at 2.29, N at 2.75 Å", "shortest_new_or_shortened_unbridged_contacts_between_the_films_cations": ["Al28–Al36 at 2.63 Å"], "atoms_with_most_spin": [{"atom": "Al28", "spin": 0.36, "from_the_added_atom_angstrom": 6.2, "bonds": "N at 1.89, N at 1.95, N at 1.96, Al at 2.63 Å"}, {"atom": "Al36", "spin": 0.2, "from_the_added_atom_angstrom": 5.8, "bonds": "N at 1.84, N at 1.92, N at 2.04, N at 2.05, Al at 2.63 Å"}, {"atom": "N71", "spin": 0.11, "from_the_added_atom_angstrom": 4.1, "bonds": "Al at 1.82, Al at 1.86, Al at 1.91, Al at 2.04 Å"}], "unpaired_electrons_tried_in_either_method": [1], "starts": {"HSE06": 2, "r²SCAN": 14}, "largest_force_ev_per_angstrom": 0.017, "relaxed_positions_of_atoms_that_moved_over_0.15_angstrom": {"Al11": [10.39, 9.68, 2.86], "Al14": [2.64, 4.43, 10.94], "Al16": [1.73, 7.46, 3.63], "Al17": [7.65, 7.52, 7.69], "Al18": [8.46, 1.02, 4.86], "Al19": [0.58, 2.04, 6.12], "Al23": [9.3, 6.76, 2.69], "Al24": [0.24, 7.83, 8.73], "Al25": [0.93, 1.68, 3.78], "Al26": [3.29, 2.43, 3.79], "Al28": [4.72, 3.96, 8.32], "Al29": [9.86, 9.98, 10.73], "Al34": [10.54, 4.77, 10.15], "Al35": [7.51, 0.58, 10.27], "Al36": [5.41, 6.29, 7.32], "Al37": [9.5, 2.17, 0.05], "Al38": [3.51, 1.63, 6.63], "Al42": [6.62, 5.69, 3.95], "Al47": [0.4, 7.05, 0.71], "Al48": [5.11, 4.09, 2.23], "Al50": [1.71, 1.68, 1.0], "N56": [3.49, 8.0, 1.63], "N59": [3.27, 0.93, 0.38], "N62": [0.69, 5.91, 8.72], "N67": [8.09, 6.93, 4.02], "N68": [2.23, 2.16, 5.33], "N70": [0.6, 8.53, 10.36], "N71": [4.21, 6.45, 8.97], "N76": [0.4, 0.37, 1.21], "N83": [8.88, 6.59, 0.84], "N84": [5.32, 2.38, 1.63], "N87": [0.99, 2.98, 10.57], "N88": [5.9, 8.11, 7.67], "N91": [2.76, 1.24, 8.31], "N94": [5.39, 6.75, 2.93], "N96": [5.07, 2.68, 6.87], "N97": [8.18, 9.45, 0.48], "N101": [7.04, 0.3, 6.93], "N102": [9.2, 1.0, 9.53], "N103": [6.97, 4.38, 2.29], "Y108": [2.41, 9.39, 11.27]}}]}